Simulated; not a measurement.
{"formula": "Sr2Ni(SeO3)2Cl2", "space_group": "P2_1/c", "property": "dielectric response", "method": {"name": "r²SCAN+U (U = 2.4 eV on Ni) finite displacements for the vibrations and the Born charges, by forces and Berry phases, and HSE06 perturbation theory for the electronic permittivity, at 0 K, in its magnetic order", "program": "dft", "known_error": "In our tests of this method on magnetic insulators in which HSE06 gave a value, most of them with a U, the electronic permittivity was typically 5% from the measured one (12 crystals, whose mean errors reached 10%), and the static one typically 7% (15, many measured at room temperature, whose mean errors reached 21%)."}, "notes": ["Perturbation theory here doesn't take r²SCAN with spin, so the electronic permittivity is HSE06's, on the same structure.", "The indices and the reflectance, at normal incidence, hold well below the gap and above the vibrations, and the polarisability is by Clausius and Mossotti's relation. A single permittivity is a mean over directions, and the single index and the reflectance follow from the mean electronic permittivity. The principal indices are listed lowest first, and the birefringence is their spread.", "Tensors have x along a and y in the plane of a and b, and a Born tensor is that of the atom at its site's listed position, with a row for each direction of the field. An element's sites are numbered in the structure's order.", "The listed frequencies are harmonic, at Γ and transverse, with each degenerate set given once. Stability away from Γ wasn't calculated.", "The remaining notes are on the crystal's structure and ground state.", "In our tests on oxides of divalent Mn or Ni, the gap in r²SCAN with a U was mostly too narrow, by up to 1.8 eV.", "r²SCAN+U can choose the wrong magnetic order, or give one to a crystal that really has none."], "structure": {"cell": {"a": 5.351, "b": 6.466, "c": 13.082, "beta": 111.37}, "sites": [["Sr", "4e", 0.2832, 0.2013, 0.7667], ["Ni", "2a", 0, 0, 0], ["Se", "4e", 0.4212, 0.74, 0.927], ["Cl", "4e", 0.0622, 0.6773, 0.1041], ["O", "4e", 0.1244, 0.6249, 0.3797], ["O", "4e", 0.3835, 0.0778, 0.1056], ["O", "4e", 0.3812, 0.5722, 0.8246]], "relaxed_in": "r²SCAN+U (U = 2.4 eV on Ni)", "starting_structure": "a calculated one from the Materials Project"}, "values": {"static_permittivity": 10.4, "electronic_permittivity": 3.29, "ionic_permittivity": 7.14, "refractive_index": 1.81, "principal_refractive_indices": [1.755, 1.84, 1.846], "birefringence": 0.09, "reflectance_below_the_gap": 0.084, "electronic_polarisability_Å3_per_formula_unit": 21.8, "static_permittivity_tensor": [[12.0, 0, 1.96], [0, 9.76, 0], [1.96, 0, 9.49]], "electronic_permittivity_tensor": [[3.41, 0, -0.01], [0, 3.38, 0], [-0.01, 0, 3.08]], "born_charges_e": [{"site": "Sr", "mean": 2.68, "tensor": [[2.59, -0.15, -0.01], [0.02, 2.68, -0.03], [-0.07, 0.17, 2.76]]}, {"site": "Ni", "mean": 2.19, "tensor": [[2.45, -0.03, -0.16], [0.09, 2.2, 0.19], [-0.01, -0.09, 1.92]]}, {"site": "Se", "mean": 2.58, "tensor": [[3.09, -0.06, 0.06], [-0.08, 2.9, 0.41], [0.01, 0.4, 1.74]]}, {"site": "Cl", "mean": -1.23, "tensor": [[-1.22, 0.01, 0.01], [0.01, -1.31, 0.42], [0.01, 0.32, -1.15]]}, {"site": "O1", "mean": -1.71, "tensor": [[-2.31, -0.74, -0.42], [-0.47, -1.46, -0.09], [0.06, 0.09, -1.36]]}, {"site": "O2", "mean": -1.7, "tensor": [[-2.07, -0.74, 0.17], [-0.56, -1.76, 0.22], [-0.22, -0.16, -1.27]]}, {"site": "O3", "mean": -1.71, "tensor": [[-1.3, 0.07, 0.26], [0.16, -2.14, -1.07], [0.23, -0.45, -1.67]]}], "infrared_active_frequencies_cm-1": [65, 66, 79, 85, 92, 110, 110, 120, 134, 138, 142, 149, 163, 165, 181, 184, 193, 201, 203, 215, 216, 226, 226, 254, 258, 276, 276, 393, 405, 423, 424, 497, 522, 677, 680, 733, 747, 830, 841], "permittivity_that_each_adds": [0.72, 0.1, 0.44, 1.87, 0.16, 0.46, 0.11, 0.0, 0.34, 0.19, 0.03, 0.0, 0.05, 0.63, 0.06, 0.1, 0.01, 0.04, 0.03, 0.42, 0.01, 0.0, 0.14, 0.02, 0.11, 0.29, 0.09, 0.02, 0.06, 0.03, 0.02, 0.13, 0.02, 0.01, 0.22, 0.14, 0.01, 0.04, 0.02], "other_optical_frequencies_cm-1": [62, 63, 82, 85, 94, 96, 105, 107, 119, 126, 137, 142, 149, 163, 173, 184, 190, 199, 201, 202, 235, 245, 267, 272, 397, 399, 404, 415, 504, 514, 671, 674, 748, 763, 832, 836], "highest_polar_longitudinal_frequency_cm-1": 854}, "ground_state": {"method": "r²SCAN+U", "program": "dft", "energy_above_hull_meV_per_atom": 0, "magnetic_order": "antiferromagnetic"}, "notes_on_the_results": {"notes": ["Of the 7.14 that the ions add to the mean permittivity, 1.87 comes from the vibration at 85 cm⁻¹ (kinetic energy 38% Sr, 30% Cl, 15% O and 10% Se), 0.72 from that at 65 cm⁻¹ (35% Se, 19% O, 18% Cl, 16% Sr and 12% Ni) and 0.63 from that at 165 cm⁻¹ (46% Cl, 23% Sr and 16% Se). The polar vibrations' mean frequency, weighted by what each adds and taken over inverse squares, is 103 cm⁻¹.", "The lowest optical vibration's kinetic energy is 72% Sr, 16% Se and 10% O, and the highest one's 87% O and 12% Se.", "The structure's symmetry forbids piezoelectricity.", "For comparison, the crystal was relaxed again and calculated wholly in PBEsol, with a U of 6.2 eV on Ni. Its volume there is 1.7% smaller. Its gap on the k-mesh is then 3.50 eV. That gives a mean electronic permittivity of 3.70 and a static one of 12.0, with the lowest vibration at 60 cm⁻¹. That relaxation, and any run in PBEsol with phonons or Berry phases, count in this record's times, but not in its values."]}, "run_times": {"this_property": ["r²SCAN+U finite-difference Γ-point phonons with their ground state (52 atoms, 12 k-points, spin-polarised): 34 min on 16 vCPUs (Intel Xeon).", "r²SCAN+U single point with Berry-phase polarisation, 40 runs (52 atoms, 24 k-points, spin-polarised): 41 s to 3.1 min each on 16 vCPUs (Intel Xeon), summing to 76 min.", "HSE06 single point (52 atoms, 9 k-points, spin-polarised): 2.8 min on 16 vCPUs (Intel Xeon).", "HSE06 DFPT permittivity and Born charges with their ground state (52 atoms, 9 k-points, further k-points of its own for the field's response, spin-polarised): 25 min on 32 vCPUs (Intel Xeon).", "PBEsol+U single point, 2 runs (52 atoms, spin-polarised): 15 s (12 k-points) and 65 s (50 k-points) on 16 vCPUs (Intel Xeon).", "PBEsol+U relaxation (52 atoms, 12 k-points, spin-polarised, 8 steps): 74 s on 16 vCPUs (Intel Xeon).", "PBEsol+U single point with band energies, 3 runs (52 atoms, 50 k-points, spin-polarised): from 65 s (bands at 20 k-points) to 98 s (bands at 49 k-points) on 16 vCPUs (Intel Xeon), summing to 4.2 min.", "PBEsol+U DFPT Γ-point phonons, permittivity and Born charges with their ground state (52 atoms, 12 k-points, further k-points of its own for the field's response, spin-polarised): 19 min on 16 vCPUs (Intel Xeon).", "Together these used 50 vCPU-hours."]}}